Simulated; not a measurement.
{"formula": "LuCo2", "space_group": "Fd-3m", "property": "relaxed structure and formation energy", "method": {"name": "r²SCAN", "program": "our DFT code", "known_error": "On magnetic metals in our tests, it missed measured formation enthalpies by 0.08 eV per atom and volumes by 2% on average. Its competing phases and elements may have used one too. Put on one zero, their energies agreed within 0.13 meV per atom in nine of ten, but about one magnetic run in fifty ended in another state."}, "notes": ["A learned potential took the relaxation's first steps, and DFT finished it. No distortion of lower symmetry was looked for, except any that an order of spins or orbitals brings, so the crystal may be unstable against one.", "The hull is built from a list of measured and predicted phases of these elements, in the same method. Most of those were relaxed by a learned potential and then loosely by DFT, which in a few left the potential's cell as it was.", "In our tests the cohesive energies of 22 transition metals missed by 0.4 eV per atom on average, and a compound carries its elements' errors in proportion.", "The states at the Fermi level are averaged over about 0.1 eV.", "r²SCAN puts the magnetic metals Cr, Fe and Co too low in energy beside many of their compounds, so one that has been made can seem unstable, most of all where that element is among its competing phases. In our tests, the formation energies of CoSb, Co₂P, Zr₂Co, HfCo₂, FeGe, FeSi and Cr₃Si lay about 0.1 to 0.2 eV per atom above measured ones, but those of Pt's alloys with Cr or Fe (CrPt₃, FePt, FePt₃ and Fe₃Pt) lay about as far below.", "r²SCAN can give a metal moments that are too large, or that the real one lacks, and can choose the wrong order."], "caution": "Some of these results are doubtful; see the notes after them.", "structure": {"origin_choice": 2, "cell": {"a": 7.053}, "sites": [["Lu", "8a", 0.125, 0.125, 0.125], ["Co", "16d", 0.5, 0.5, 0.5]], "relaxed_in": "r²SCAN", "before_relaxation": {"source": "a measured one from the Crystallography Open Database", "space_group": "Fd-3m", "origin_choice": 2, "cell": {"a": 7.123}, "sites": [["Lu", "8a", 0.125, 0.125, 0.125], ["Co", "16d", 0.5, 0.5, 0.5]]}}, "values": {"formation_energy_eV_per_atom": -0.2, "energy_above_hull_meV_per_atom": 0, "cohesive_energy_eV_per_atom": 4.79, "band_gap_eV": 0.0, "states_at_fermi_level_per_eV_per_atom": 1.1, "unenhanced_sommerfeld_coefficient_mJ_per_K2_per_mol_of_atoms": 2.6, "density_g_per_cm3": 11.09, "volume_Å3_per_atom": 14.62, "magnetic_order": "ferromagnetic", "kind_of_order_is_decided_in_this_method": true, "net_moment_μB_per_formula_unit": 2.18, "dimensions_of_bonding": 3, "is_polar": false, "nearest_neighbours_Å": {"Co–Co": 2.49, "Lu–Co": 2.92}, "neighbours": {"Lu": "12 Co at 2.92 Å and 4 Lu at 3.05 Å", "Co": "6 Co at 2.49 Å and 6 Lu at 2.92 Å [icosahedron]"}, "lowest_mixture_of_other_formulas": [{"formula": "Lu6Co23", "space_group": "Fm-3m", "share_of_atoms": 0.569, "formation_energy_eV_per_atom": -0.156, "structure_is_by_analogy": true}, {"formula": "LuCo", "space_group": "Pm-3m", "share_of_atoms": 0.431, "formation_energy_eV_per_atom": -0.209, "structure_is_by_analogy": true}], "energy_above_that_mixture_meV_per_atom": -22}, "measured": ["Measured at an unlisted temperature: a = 7.123 Å (Pis'ma v Zhurnal Eksperimental'noi i Teoreticheskoi Fiziki 45, 360, 1987; COD 1524387). The relaxed volume is 2.9% smaller.", "Measurements find no magnetic order (quoted by Kozlenko et al., Scientific Reports, 2015).", "Measured: Sommerfeld coefficient 8.85 mJ/(K²·mol of atoms) (zero field, at 0 K, low-temperature heat capacity).", "Measured: band gap 0 eV (a metal, no gap).", "Measured: volume 15.06 Å³/atom (diffraction)."], "repeats": [{"of": "relaxation and ground state", "report": ["VASP relaxed LuCo₂ again in r²SCAN, from our DFT code's structure but with its own starting spins, with VASP's own PAW files and energies of the elements. Our DFT code's values are in brackets.", "It has space group Fd-3m, with a = 7.067 Å (7.053 Å).", "Formation energy: −0.187 eV per atom (−0.200).", "Volume: 14.70 Å³ per atom (14.62).", "Gap: 0.00 eV (0.00).", "Net moment: 2.25 μB per formula unit (2.18).", "Largest site moment: 1.53 μB (1.50).", "Magnetism: ferromagnetic, with a net moment of 2.25 μB per formula unit (μ₀M = 0.594 T). The moments within atomic spheres, whose radii are about 0.4 of each atom's shortest bond and so grow with it, are Lu −0.27, Co 1.53 μB. The opposed moments on Lu are too small to count in the order's name, and over 0.5 μB they would make it ferrimagnetic.", "This is the lowest state found from six collinear starts. On the structure relaxed from parallel spins, rougher runs with fewer k-points give the states these energies in meV per Co, by the share of Co–Co pairs that are opposed: parallel, 0; 1/4 at 2.50 Å and half at 4.33 Å, +88; 1/3 at 2.50 Å and 2/3 at 4.33 Å, +126; 2/3 at 2.50 Å and 2/3 at 4.33 Å (1.1 μB on Co), +179. With each relaxed and with the full k-points, the best other state lies 63 meV per Co higher. The list leaves out further states, from +212 up."], "run_times": {"this_calculation": ["The learned potential PET-OMat, finite-difference Hessian to precondition DFT's relaxation, 5 runs: from 7 s to 10 s (both of those: 6 atoms) on 4 vCPUs, summing to 43 s."]}}], "notes_on_the_results": {"notes": ["The formation energy is relative to hcp Lu (ferromagnetic in r²SCAN, unlike the real metal; the moments lower it by about 25 meV per atom) and ferromagnetic fcc Co (lower in r²SCAN than its usual form).", "Another structure of this formula, one built by analogy with a form of LuFe₂, in space group P6_3/mmc, lies 4 meV per atom above the crystal, which counts as a tie, and has nearly the same volume.", "The relaxed crystal is itself among the listed phases, one from the Materials Project, and the Materials Project or the COD lists a sample in its space group."]}, "run_times": {"relaxation_and_ground_state": ["Our DFT code, r²SCAN single point, 8 runs: from 6 s (6 atoms, 8×8×8 k-mesh, light settings) to 28 s (12 atoms, 256 k-points, spin-polarised, light settings) on 4 vCPUs (AMD EPYC), summing to 2.1 min.", "Our DFT code, r²SCAN single point (12 atoms, 500 k-points, spin-polarised): 15 s on 16 vCPUs (AMD EPYC).", "Our DFT code, r²SCAN relaxation (6 atoms, 432 k-points, spin-polarised, 5 steps): 16 s on 4 vCPUs (AMD EPYC).", "Our DFT code, r²SCAN relaxation, 3 runs (spin-polarised): from 9 s (6 atoms, 432 k-points, 2 steps) to 35 s (12 atoms, 256 k-points, 10 steps) on 16 vCPUs (AMD EPYC), summing to 58 s.", "Our DFT code, r²SCAN single point with band energies (6 atoms, 1,024 k-points, bands at 96 k-points, spin-polarised): 21 s on 4 vCPUs (AMD EPYC).", "Together these used 30 vCPU-minutes."]}}